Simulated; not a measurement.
{"formula": "Ru2O3F3", "space_group": "R-3", "property": "a calculation that gave no result", "of": {"calculation": "magnetocrystalline anisotropy", "settings": {"functional": "r2SCAN", "self-consistent": false}}, "method": {"name": "magnetocrystalline anisotropy, for the crystal as relaxed in r²SCAN", "program": "dft"}, "notes": ["The remaining notes are on the crystal's structure and ground state.", "r²SCAN can choose the wrong magnetic order, or give one to a crystal that really has none."], "caution": "The crystal's structure or ground state is in some doubt; see the notes after the results.", "structure": {"cell": {"a": 10.445, "c": 12.703}, "sites": [["Ru", "6c", 0, 0, 0.2338], ["Ru", "18f", 0.0004, 0.4964, 0.2371], ["O", "18f", 0.025, 0.8609, 0.165], ["O", "18f", 0.0351, 0.7717, 0.4637], ["F", "18f", 0.0257, 0.8622, 0.6632], ["F", "18f", 0.0387, 0.7765, 0.9627]], "relaxed_in": "r²SCAN", "starting_structure": "a calculated one from the Alexandria database"}, "ground_state": {"method": "r²SCAN", "program": "dft", "energy_above_hull_meV_per_atom": 23, "magnetic_order": "antiferromagnetic"}, "notes_on_the_results": {"notes": ["The anisotropy is not settled, since second variation couldn't be solved, and self-consistent runs alone aren't made for an order of so low a symmetry. The finest k-mesh has 36 points, with a smearing of 0.05 eV.", "The remaining notes are on the crystal's structure and ground state.", "In its magnetic order, a distortion strains the crystal by up to 0.4% and shifts atoms by up to 0.09 Å, which is averaged out in the structure that is given.", "Without a U, the gap in r²SCAN of a compound with moments on an open d shell can be several times too narrow.", "The ground state leaves out spin–orbit coupling, which is strong on Ru, and can change or remove the moments, and with them the order and any gap."]}, "run_times": {"this_calculation": ["r²SCAN single point with force-theorem magnetic anisotropy, stopped by an error (32 atoms, 36 k-points, spin-polarised): 2.6 min on 16 vCPUs (AMD EPYC).", "r²SCAN single point (32 atoms, 36 k-points, spin-polarised): 80 s on 16 vCPUs (AMD EPYC).", "pymatgen, Ewald sums of magnetic dipoles: 1 s on 4 vCPUs (AMD EPYC).", "Together these used 63 vCPU-minutes."]}}